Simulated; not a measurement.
{"formula": "CuCl", "space_group": "F-43m", "property": "relaxed structure and ground state", "method": {"name": "SCAN", "program": "VASP 6.6.1", "in_general": "The crystal is relaxed with density functional theory in VASP, a plane-wave PAW code, using SCAN, a meta-GGA functional, with spin. DFT starts from a learned potential's guess (PET-MAD or PET-OMat) where that lies near the starting structure, and from the starting structure too where the guess goes far. A few collinear magnetic orders are tried wherever a moment survives, and the relaxation keeps the starting symmetry unless such an order lowers it. All this is at 0 K, for perfectly ordered crystals, without zero-point energy, spin–orbit coupling, a Hubbard U or long-range dispersion forces. VASP gives the energies, forces and stresses, and our own optimiser moves the atoms and the cell, with the stress corrected for the finite cutoff."}, "values": {"volume_Å3_per_atom": 19.1, "density_g_per_cm3": 4.3, "formation_energy_eV_per_atom": -0.538, "band_gap_eV": 0.91, "least_direct_gap_eV": 0.91, "magnetic_order": "none"}, "structure": {"cell": {"a": 5.346}, "sites": [["Cu", "4a", 0, 0, 0], ["Cl", "4c", 0.25, 0.25, 0.25]], "relaxed_in": "SCAN", "starting_structure": "a measured one from the Crystallography Open Database", "before_relaxation": {"space_group": "F-43m", "cell": {"a": 5.42}, "sites": [["Cu", "4a", 0, 0, 0], ["Cl", "4c", 0.25, 0.25, 0.25]]}}, "measured": ["Measured at an unlisted temperature: a = 5.420 Å (Hull and Keen, Physical Review B, 1994; COD 9013925). The relaxed volume is 4.0% smaller."], "notes_on_the_results": {"notes": ["Relaxed CuCl: space group F-43m, 2 atoms in the primitive cell, 19.10 Å³ per atom, 4.30 g/cm³", "Neighbours: Cu has 4 Cl at 2.32 Å [CuCl₄ tetrahedron]. Cl has 4 Cu at 2.32 Å. The shortest Cu–Cu distance is 3.78 Å.", "Formation energy: −0.538 eV per atom, from fcc Cu (space group Fm-3m) and Cl₂ molecules.", "Magnetism: no moments. No lower state came from starting with parallel or opposed spins.", "Band gap (SCAN): 0.91 eV, direct, at Γ."]}, "run_times": {"this_calculation": ["VASP, SCAN single point, 5 runs: from 31 s (2 atoms, 5×5×5 k-mesh, spin-polarised, light settings) to 67 s (4 atoms, 108 k-points, spin-polarised, light settings) on 4 vCPUs (AMD EPYC), summing to 3.9 min.", "The learned potential PET-OMat, finite-difference Hessian to precondition DFT's relaxation (2 atoms): 9 s on 4 vCPUs (AMD EPYC).", "VASP, SCAN relaxation (2 atoms, 6×6×6 k-mesh, 3 steps): 1.7 min on 4 vCPUs (AMD EPYC).", "VASP, SCAN single point with band energies (2 atoms, 8×8×8 k-mesh, bands at 110 k-points): 2.3 min on 4 vCPUs (AMD EPYC).", "Together these used 32 vCPU-minutes."]}}